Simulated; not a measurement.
{"formula": "InGa2N3", "space_group": "Cc", "property": "elastic stiffness", "method": {"name": "r²SCAN, from the stresses under strains of about 1% with the atoms relaxed, at 0 K", "program": "dft", "known_error": "In our tests of r²SCAN on semiconductors and insulators without moments, the bulk modulus was typically 6% from the measured one (167 crystals), and the shear modulus 4%, mostly too high (57)."}, "notes": ["The constants are the independent ones, in Voigt's notation, with x along a and y in the plane of a and b.", "The first three moduli are a polycrystal's, as Hill's means of Reuss's and Voigt's bounds, and they give the sound speeds and the Debye temperature. The hydrostatic bulk modulus is a single crystal's, in the limit of zero pressure. The minimum conductivity is Cahill's estimate of what vibrations alone would carry in the same solid fully disordered, at high temperature, and isn't the crystal's.", "An elastically stable crystal can still have unstable vibrations.", "The remaining notes are on the crystal's structure and ground state.", "The gap in r²SCAN is typically 20 to 30% too narrow, by our tests."], "structure": {"cell": {"a": 5.701, "b": 9.916, "c": 5.679, "beta": 109.04}, "sites": [["In", "4a", 0, 0.0869, 0], ["Ga", "4a", 0.0009, 0.4173, 0.9982], ["Ga", "4a", 0.4985, 0.2455, 0.9978], ["N", "4a", 0.359, 0.4033, 0.1035], ["N", "4a", 0.3635, 0.2354, 0.6303], ["N", "4a", 0.3991, 0.0815, 0.1325]], "relaxed_in": "r²SCAN", "starting_structure": "a calculated one from the Alexandria database"}, "values": {"bulk_modulus_GPa": 174, "shear_modulus_GPa": 88.1, "young_modulus_GPa": 226, "poisson_ratio": 0.28, "elastically_stable": true, "elastic_constants_GPa": {"C11": 322, "C12": 118, "C13": 86.4, "C22": 323, "C23": 89.8, "C33": 338, "C44": 78.9, "C55": 74.4, "C66": 102, "C15": 38.7, "C25": -35.6, "C35": 0.7, "C46": -36.8}, "density_g_per_cm3": 6.49, "hydrostatic_bulk_modulus_GPa": 174, "bulk_modulus_bounds_GPa": [174, 175], "shear_modulus_bounds_GPa": [79.1, 97.1], "universal_anisotropy_index": 1.1, "bulk_over_shear_modulus": 1.98, "young_moduli_along_x_y_z_GPa": [235, 236, 302], "linear_compressibilities_along_x_y_z_per_TPa": [1.92, 1.83, 1.98], "longitudinal_sound_speed_km_per_s": 6.71, "transverse_sound_speed_km_per_s": 3.69, "mean_sound_speed_km_per_s": 4.11, "debye_temperature_K": 525, "minimum_lattice_thermal_conductivity_W_per_m_K": 1.4}, "ground_state": {"method": "r²SCAN", "program": "dft", "energy_above_hull_meV_per_atom": 37, "magnetic_order": "none"}, "notes_on_the_results": {"notes": ["The remaining notes are on the crystal's structure and ground state.", "Another structure of this formula, one from the Materials Project in space group Cmc2_1, lies 25 meV per atom below the crystal."]}, "run_times": {"this_property": ["r²SCAN relaxation in a fixed cell for the elastic constants, 8 runs (12 atoms, 5×5×5 k-mesh, 4 steps): 10 to 22 s each on 16 vCPUs (AMD EPYC), summing to 2.2 min."]}}